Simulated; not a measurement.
{"formula": "DySb", "space_group": "Fm-3m", "property": "surface energy and work function", "of": {"face": "(1 1 0)", "termination": "DySb, with DySb at 2.18 Å beneath it as cut"}, "method": {"name": "r²SCAN+rVV10 on a slab", "program": "our DFT code", "known_error": "In our r²SCAN tests, work functions were 0.2 eV too low on average and up to 0.7 (37 faces of 16 crystals), and five elements' mean surface energies within 21% of measurement; compounds' are untested."}, "notes": ["The surface stress is rough: in our test on one face of a metal, it went from 0.8 to 1.9 N/m with the mesh and the thickness.", "The cut breaks 14.9 Dy–Sb (3.08 Å) bonds per nm², for the two new faces together.", "The slab is bare and stoichiometric. A learned potential (PET-OMat) chose its cut and starting positions, from which r²SCAN+rVV10 relaxed it. A reconstruction may have been missed, and no other thickness was tried.", "The values leave out spin–orbit coupling.", "The remaining notes are on the crystal's structure and ground state.", "Dy is calculated as trivalent, with its 4f electrons held in the core, so their moment and levels are left out. Its PAW file is pslibrary's, regenerated with an added f projector that was set by agreement with VASP.", "The ground state's values with spin–orbit coupling are our DFT code's without it, plus the changes that VASP finds in r²SCAN, since our DFT code can't add it with our PAW files that hold 4f electrons in the core."], "values": {"surface_energy_J_per_m2": 1.35, "work_function_eV": 4.1, "tensile_surface_stress_averaged_over_directions_N_per_m": 1.2, "outer_atoms_move_out_from_slab_middle_A": {"Dy": -0.21, "Sb": 0.17}}, "structure": {"cell": {"a": 6.157}, "sites": [["Dy", "4a", 0, 0, 0], ["Sb", "4b", 0.5, 0.5, 0.5]], "relaxed_in": "r²SCAN+rVV10", "starting_structure": "a measured one from the Crystallography Open Database", "slab": {"atoms": 14, "thickness_A": 15.2, "surface_cell": {"a": 4.35, "b": 6.16, "gamma": 90.0}}}, "ground_state": {"method": "r²SCAN+rVV10", "program": "our DFT code", "energy_above_hull_meV_per_atom": 0, "magnetic_order_without_4f_moments": "none"}, "notes_on_the_results": {"notes": ["Another cut of this face gives 1.14 J/m²."]}, "run_times": {"this_property": ["The learned potential PET-OMat, first guess at the structure, which DFT may not use (2 atoms): 9 s on 4 vCPUs (Intel Xeon).", "The learned potential PET-OMat, screening and relaxations of candidate slabs, 3 runs (at most 112 atoms): from 24 s (1 face) to 43 s (8 faces) on 16 vCPUs (AMD EPYC), summing to 93 s.", "Our DFT code, r²SCAN+rVV10 relaxation in a fixed cell, 5 runs (cell with vacuum): from 12 s (10 atoms, 81 k-points, 4 steps) to 54 s (28 atoms, 30 k-points, 4 steps) on 16 vCPUs (AMD EPYC), summing to 2.4 min.", "Our DFT code, r²SCAN+rVV10 single point, 5 runs: from 27 s (10 atoms, 169 k-points, cell with vacuum) to 69 s (4 atoms, 1,976 k-points) on 4 vCPUs (AMD EPYC), summing to 4.0 min.", "Our DFT code, r²SCAN+rVV10 single point, 4 runs (cell with vacuum): from 18 s (14 atoms, 117 k-points) to 46 s (28 atoms, 63 k-points) on 16 vCPUs (AMD EPYC), summing to 2.0 min.", "Together these used 1.9 vCPU-hours.", "These runs were for 5 cuts of its faces together."]}}